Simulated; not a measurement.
{"formula": "HfZrO4", "space_group": "P2_1", "property": "a dopant's or impurity's charge states, levels and formation energy", "of": {"defect": "interstitial Na"}, "series": ["Guests between the atoms in HfZrO4 (P2_1)", "Na between the atoms in different crystals"], "results": {"r²SCAN": {"method": {"name": "r²SCAN supercell at one k-point, searched from several starting structures in PBEsol, corrected for its size, and set against HSE06's band edges, with the energies of the states that are stable or nearly so from a larger supercell of 192 atoms", "program": "VASP 6.6.1 for the supercells and the alignment of the band edges, and our DFT code for the host's permittivities, gap in HSE06 and competing phases, with our own scripts for the search, the relaxations and the size correction", "known_error": "As it's run here, against 10 measured levels of interstitials (all in Si or Ge), this method was 0.08 eV off on average, or 7% of the gap (18% at worst), where guessing mid-gap is 27% off. Any that it didn't find in the gap (2) count as at its edge. That passed our mark. The tests of the method as it's run here weren't blind: the calculation, and our rules for which values count, were refined after results on those cases had been seen, though nothing was fitted to them. Formation energies were checked only for 8 interstitial 3d metals in Si, and were 0.43 eV (16%) from measured ones on average, and mostly too low.", "formation_energies": "They are VASP's, all raised by 0.09 eV, which is our DFT code's difference from it on single points at a charge of +1, each with its own elements. That is because VASP's PAW files here are lighter."}, "values": {"host_band_gap_in_HSE06_eV": 5.71, "stable_charges": [1, 0], "further_charges_may_be_stable": true, "transition_levels": [{"charges": "+1/0", "rests_on": "the carrier's orbital in the distorted cell without it, which avoids self-interaction", "above_valence_band_eV": 4.89, "below_conduction_band_eV": 0.82, "kind": "electron localised at the defect"}], "formation_energy_with_fermi_level_at_valence_band_top_eV": {"+1": -0.7, "0": 4.19}, "formation_energy_with_fermi_level_in_mid_gap_eV": 2.15, "growth_for_these_energies": {"favours_the_defect": "most", "chemical_potentials_from_elements_at_0_K_eV": {"Na": -0.13}, "in_equilibrium_with": ["the phases into which the crystal would decompose, in its place", "solid Na₂HfO₃ (structure by analogy)", "solid ZrO (structure by analogy)", "solid ZrO₂ from the Materials Project", "solid HfO₂ from the Materials Project"]}, "unpaired_electrons": {"+1": 0, "0": 1}, "capture_of_a_carrier": {"charge_before": 0, "captures": "hole", "zero_phonon_line_eV": 4.89, "relaxation_energy_eV": 1.02, "mean_phonon_energy_meV": 62, "huang_rhys_factor": 16.5, "classical_barrier_to_nonradiative_capture_eV": 3.67, "emission_peak_if_radiative_eV": 3.87, "emission_width_at_300_K_eV": 0.65}}, "bader_charges": {"method": "Bader's partition of r²SCAN's density in our DFT code, on VASP's structures and spins, in units of e. They are usually much smaller than formal charges.", "by_the_cell's_charge": {"+1": {"guest": 0.81, "nearest_neighbours": [{"element": "O", "count": 6, "mean_charge": -1.38, "in_the_perfect_crystal": -1.36}]}, "−1": {"guest": 0.82, "nearest_neighbours": [{"element": "O", "count": 5, "mean_charge": -1.37, "in_the_perfect_crystal": -1.36}]}}}, "second_code": {"method": "Our DFT code repeated the stable states in r²SCAN as single points on VASP's structures and spins, with its own PAW files and its own energies of the elements. It then searched each for a lower electronic state, with the spin free and the atoms held. The structures, the band edges, any change in a larger supercell and any hydrogen-like estimate are taken from the first calculation, so those aren't checked. For a localised carrier only the closed shell at its structure was repeated, since its energy is taken from that.", "levels_above_valence_band": {"(+1/0)": {"VASP_eV": 4.89, "dft_eV": 4.91, "difference_as_percent_of_the_gap": 0.3}}, "formation_energy_from_the_elements_in_mid_gap": {"VASP_eV": 1.93, "dft_eV": 2.02, "difference_as_percent": 4.8}, "search_by_charge": {"+1": "It found no state more than 0.05 eV lower.", "−1": "It found no state more than 0.05 eV lower."}}}, "HSE06": {"method": {"name": "HSE06 supercell at one k-point, with the atoms relaxed from where r²SCAN left them after a search in PBEsol, and corrected for its size, with r²SCAN's changes of energy in a larger supercell of 192 atoms", "program": "Our DFT code, after the semilocal runs in VASP 6.6.1, with our own scripts for the search, the relaxations and the size correction", "known_error": "As it's run here, against 9 measured levels of interstitials (all in Si or Ge), this method was 0.13 eV off on average, or 12% of the gap (28% at worst), where guessing mid-gap is 26% off. Any that it didn't find in the gap (2) count as at its edge. That missed our pass mark, since it lacked over a fifth of the levels. It gave no value for 1 more. The tests of the method as it's run here weren't blind: the calculation, and our rules for which values count, were refined after results on those cases had been seen, though nothing was fitted to them."}, "values": {"host_band_gap_eV": 5.74, "stable_charges": [1, 0], "further_charges_may_be_stable": true, "transition_levels": [{"charges": "+1/0", "above_valence_band_eV": 5.04, "below_conduction_band_eV": 0.7}], "capture_of_a_carrier": {"charge_before": 0, "captures": "hole", "zero_phonon_line_eV": 5.04, "relaxation_energy_eV": 1.4, "mean_phonon_energy_meV": null, "huang_rhys_factor": null, "classical_barrier_to_nonradiative_capture_eV": null, "emission_peak_if_radiative_eV": 3.64, "emission_width_at_300_K_eV": 0.73}}}, "DD-RSH-CAM": {"method": {"name": "DD-RSH-CAM supercell at one k-point, with the atoms relaxed from where r²SCAN left them after a search in PBEsol, and corrected for its size, with r²SCAN's changes of energy in a larger supercell of 192 atoms", "program": "Our DFT code, after the semilocal runs in VASP 6.6.1, with our own scripts for the search, the relaxations and the size correction", "known_error": "As it's run here, against 9 measured levels of interstitials (all in Si or Ge), this method was 0.23 eV off on average, or 20% of the gap (54% at worst), and mostly too high, where guessing mid-gap is 26% off. Any that it didn't find in the gap (2) count as at its edge. That missed our pass mark, since it lacked over a fifth of the levels. It gave no value for 1 more. The tests of the method as it's run here weren't blind: the calculation, and our rules for which values count, were refined after results on those cases had been seen, though nothing was fitted to them."}, "values": {"host_band_gap_eV": 6.72, "stable_charges": null, "transition_levels": null}}}, "agreement": "The functionals r²SCAN and HSE06 agree that this defect can turn positive (a donor level), and that it is stable at a charge of +1 and 0. A level counts here however deep it is, and needn't dope the crystal. Further charges may be stable in each. The defect has no settled list of charges in DD-RSH-CAM. The one level that can be compared is (+1/0): r²SCAN and HSE06 put it 86% and 88% of the way up their gaps, and differ by 2% of the gap. Levels that aren't settled in DD-RSH-CAM are left out of this comparison, and may differ more. These results aren't independent: the hybrids start from r²SCAN's structures and spins, or from each other's, and try no other charge, and r²SCAN takes HSE06's band edges.", "formation_energy_from_the_elements_in_mid_gap": {"about": "The guest comes from its element at 0 K, and any atom that it replaces returns to its own, so no compound limits their chemical potentials. The Fermi level is in the middle of HSE06's gap, and each method has its own lowest charge there. The elements have r²SCAN's structures and magnetic orders in each method, but for weak moments and moves worth under 0.05 eV, and any change that r²SCAN found in a larger supercell is added in each. Unless it's noted otherwise, the r²SCAN and rev-vdW-DF2 values are VASP's, shifted by our DFT code's difference from it on single points in r²SCAN. The HSE06 value comes from the same code and supercells as its levels, with no dispersion forces. The rev-vdW-DF2 value comes from single points in VASP on r²SCAN's structures and spins, at each charge within 0.5 eV of the lowest in r²SCAN. HSE06's and rev-vdW-DF2's formation energies haven't been checked against measurements.", "r²SCAN": {"program": "VASP, shifted towards our DFT code", "charge": 1, "energy_eV": 2.02}, "HSE06": {"program": "our DFT code", "charge": 1, "energy_eV": 2.18, "by_charge_with_fermi_level_at_valence_band_top_eV": {"+1": -0.69, "0": 4.35}}, "rev-vdW-DF2": {"program": "VASP, shifted towards our DFT code", "charge": 1, "energy_eV": 2.31}, "agreement": {"on_the_sign": "they agree", "spread_eV": 0.29, "spread_as_percent_of_the_mean_size": 13}}, "explaining_quantities": {"about": "These are for the first supercell, and the charges that came out stable, except those whose energy is only an estimate. Each functional relaxes from the last one's structure, and stops once it's predicted to gain under 8 meV more (16 in r²SCAN, after its first step), so distances may be a few hundredths of an Å off its own minimum, or still the last one's. One k-point can split bonds that should be equal, by as much as 6% for a soft centre in a narrow gap, and so a splitting of that size doesn't show a real distortion. A guest's move off its site may be false too. Orbitals are Kohn–Sham ones at the supercell's one k-point, which misses the band edges, and count from that functional's own valence-band top with no correction for the cell's charge, so they aren't transition levels. The nearest atoms needn't all be bonded.", "host_band_edges_on_r²SCAN's_structure_with_the_mean_potentials_aligned": {"r²SCAN": {"valence_band_top_eV": 0.0, "conduction_band_bottom_eV": 4.57}, "HSE06": {"valence_band_top_eV": -0.73, "conduction_band_bottom_eV": 4.98}}, "host_static_permittivity_in_r²SCAN_principal_values": [20.5, 24.6, 25.8], "r²SCAN": {"moments_and_shares": "within VASP's atomic spheres", "by_charge": {"+1": {"no_atom_moved_in_this_functional": true, "nearest_atoms_Å": {"O": [1.99, 2.06, 2.11, 2.14, 2.26, 2.29]}, "largest_move_of_a_host_atom_Å": 0.33, "the_cell's_moment_μB": 0, "highest_filled_orbital": {"eV": -0.13, "percent_on_the_guest": 0}, "lowest_empty_orbital": {"eV": 4.55, "percent_on_the_guest": 0}}, "0": {"nearest_atoms_Å": {"O": [2.0, 2.04, 2.1, 2.15, 2.21, 2.45]}, "largest_move_of_a_host_atom_Å": 0.34, "percent_of_the_trapped_carrier_on_the_guest": 1}, "-1": {"is_settled": false, "nearest_atoms_Å": {"O": [2.03, 2.06, 2.1, 2.26, 2.26]}, "largest_move_of_a_host_atom_Å": 0.82, "the_cell's_moment_μB": 0, "highest_filled_orbital": {"eV": 3.58, "percent_on_the_guest": 0}, "lowest_empty_orbital": {"eV": 4.54, "percent_on_the_guest": 0}}}}, "HSE06": {"moments_and_shares": "Hirshfeld's and Voronoi's, in our DFT code", "by_charge": {"+1": {"nearest_atoms_Å": {"O": [2.0, 2.07, 2.12, 2.15, 2.27, 2.3]}, "largest_move_of_a_host_atom_Å": 0.34, "the_cell's_moment_μB": 0, "highest_filled_orbital": {"eV": -0.15, "percent_on_the_guest": 0}, "lowest_empty_orbital": {"eV": 5.74, "percent_on_the_guest": 0}}, "0": {"nearest_atoms_Å": {"O": [2.02, 2.05, 2.1, 2.22, 2.27, 2.45]}, "largest_move_of_a_host_atom_Å": 0.69, "the_cell's_moment_μB": 1, "moment_on_the_guest_μB": 0.0, "highest_filled_orbital": {"eV": 3.87, "percent_on_the_guest": 0}, "lowest_empty_orbital": {"eV": 5.59, "percent_on_the_guest": 0}}, "-1": {"is_settled": false, "nearest_atoms_Å": {"O": [2.03, 2.06, 2.09, 2.25, 2.26]}, "largest_move_of_a_host_atom_Å": 0.82, "the_cell's_moment_μB": 0, "highest_filled_orbital": {"eV": 4.09, "percent_on_the_guest": 0}, "lowest_empty_orbital": {"eV": 5.73, "percent_on_the_guest": 0}}}}, "DD-RSH-CAM": {"moments_and_shares": "Hirshfeld's and Voronoi's, in our DFT code", "by_charge": {"+1": {"is_settled": false, "nearest_atoms_Å": {"O": [1.99, 2.07, 2.11, 2.14, 2.26, 2.27]}, "largest_move_of_a_host_atom_Å": 0.29, "the_cell's_moment_μB": 0, "highest_filled_orbital": {"eV": -0.15, "percent_on_the_guest": 0}, "lowest_empty_orbital": {"eV": 6.74, "percent_on_the_guest": 0}}, "-1": {"is_settled": false, "nearest_atoms_Å": {"O": [2.03, 2.06, 2.08, 2.23, 2.25]}, "largest_move_of_a_host_atom_Å": 0.8, "the_cell's_moment_μB": 0, "highest_filled_orbital": {"eV": 4.51, "percent_on_the_guest": 0}, "lowest_empty_orbital": {"eV": 6.73, "percent_on_the_guest": 0}}}}}, "structure": {"host": {"relaxed_in": "r²SCAN", "relaxed_by": "our DFT code", "cell": {"a": 5.051, "b": 5.078, "c": 5.266, "beta": 90.03}, "sites": [["Hf", "2a", 0.2324, 0, 0.032], ["Zr", "2a", 0.234, 0.501, 0.4687], ["O", "2a", 0.0368, 0.2497, 0.7328], ["O", "2a", 0.0386, 0.7501, 0.7708], ["O", "2a", 0.428, 0.1385, 0.3663], ["O", "2a", 0.4337, 0.6431, 0.1328]], "starting_structure": "an ordered model of a disordered alloy, made by putting other elements into a structure from the Materials Project or the Crystallography Open Database and relaxing it with the learned potential PET-OMat"}, "defect_in_r²SCAN": {"supercell_vectors_Å": [[-0.005, 0.0, 10.532], [10.099, 0.0, 5.265], [-0.002, 10.155, 5.266]], "the_16_nearest_atoms_from_the_guest_by_charge_Å": {"+1": [["O", -1.02, 1.19, -1.24], ["O", 1.34, -0.98, 1.22], ["O", 1.22, 1.53, 0.78], ["O", -1.45, -1.55, 0.25], ["O", -1.46, 0.9, 1.47], ["O", 1.46, -1.04, -1.43], ["Hf", 0.12, -2.54, -0.61], ["Zr", 0.24, 0.26, 2.6], ["Hf", -2.64, 0.29, -0.26], ["Hf", 2.68, 0.2, -0.19], ["O", 1.52, 1.49, -1.8], ["Hf", 0.23, 2.85, -0.6], ["Zr", 0.19, 0.23, -2.91], ["O", -0.79, -1.61, -2.32], ["O", -0.78, -1.57, 2.99], ["O", 1.24, -3.56, 0.78]], "0": [["O", -0.99, 1.12, -1.33], ["O", 1.34, -1.13, 1.03], ["O", 1.32, 1.5, 0.63], ["O", -1.41, -1.62, 0.17], ["O", -1.49, 0.85, 1.39], ["O", 1.53, -1.08, -1.58], ["Zr", 0.26, 0.09, 2.58], ["Hf", 0.23, -2.53, -0.67], ["Hf", -2.62, 0.24, -0.35], ["Hf", 2.7, 0.13, -0.29], ["O", 1.52, 1.43, -1.93], ["Hf", 0.27, 2.79, -0.69], ["O", -0.74, -1.67, -2.4], ["Zr", 0.2, 0.18, -3.01], ["O", -0.74, -1.71, 2.91], ["O", -1.4, 3.48, 0.24]], "-1, not settled": [["O", 1.05, 1.37, -1.07], ["O", -1.29, -0.68, 1.45], ["O", 1.64, -1.18, 0.57], ["O", -1.12, 1.74, 0.91], ["O", -1.55, -0.68, -1.49], ["O", 1.54, 1.19, 1.66], ["Zr", -2.59, 0.41, -0.05], ["O", 0.92, -1.39, -2.04], ["Zr", 0.45, -2.65, -0.3], ["Hf", -0.12, 0.5, 2.71], ["Zr", 2.71, 0.55, -0.07], ["Hf", -0.12, 0.49, -2.74], ["O", -1.39, 1.81, -1.72], ["Zr", -0.11, 3.08, -0.46], ["O", 0.94, -1.3, 3.17], ["O", -1.12, -3.31, 1.05]]}}}, "notes": {"on all the methods": ["Charges from +1 to −1 were calculated, in a supercell of 96 atoms whose images lie 10.5 Å apart. There, at one mean-value k-point, away from Γ, VASP relaxed 66 defect structures with PBEsol, and then, with r²SCAN, the best at each charge that the defect held. A relaxation stops, often at its first step in the second functional, once it is predicted to gain under 4 meV more in the first or 8 meV in the second (16 after its first step), and that gain is counted. One that runs out of steps may have up to 50 meV left. The size correction (after Kumagai and Oba) uses a static permittivity of 20 to 26 by axis. Of the structures in PBEsol, 36 began from random places, at charges of +1, 0 and −1, and 15 of these came to no usable end. Where PBEsol left other forms near the best there, the lowest few were relaxed in r²SCAN too. Last, three in PBEsol began from the best structure of a nearby charge. That stage found no clearly lower state that is counted.", "At a charge of −1 the defect has more electrons than its kind usually holds. The extra electrons may be trapped on the host's atoms beside it, and no run shows whether they would be lower if trapped far away.", "Only its likeliest places and some random ones were calculated, so a lower one may have been missed.", "A guest that takes a host atom's site, and leaves that atom between the others, can count as this defect too, but the search often misses such forms. The values aren't compared with those of the two as separate defects, which may cost less.", "Only the nearest neighbours are listed, so longer bonds may be left out.", "Every value leaves out spin–orbit coupling, which in r²SCAN narrows the host's gap by 0.03 eV (1%).", "The host was relaxed with its symmetry kept. On a coarser k-mesh that both codes took, VASP's gap with the supercell's PAW files differs from our DFT code's in HSE06 by −0.027 eV (−0.5%), and in DD-RSH-CAM by −0.045 eV (−0.7%). The conduction-band bottom is set by our DFT code's gap, so depths below it from VASP's cells would change by as much against VASP's own.", "DD-RSH-CAM's share of exact exchange comes from the electronic permittivity in r²SCAN, and wasn't made self-consistent. Fitted to the screening in the random-phase approximation on r²SCAN's bands, its inverse range is 1.51 Å⁻¹.", "The search can still miss a lower structure. In 91 settled defects of a random sample, twelve further random starting structures at each charge that they held lowered the least energy at some Fermi level by over 0.1 eV in 11, in r²SCAN's first supercell. The median of those falls was 0.4 eV (17% of the gap), and the largest 1.9 eV. Counting unstable charges too, 27 of 424 states fell by over 0.1 eV. This record's values include no such further random structures.", "To scale any error here, 0.1 eV is 1.8% of this crystal's gap in HSE06. The tests and other runs of ours that the methods' notes cite mostly used earlier builds of the programs."], "on r²SCAN": ["Aligned by the mean electrostatic potential, HSE06's valence-band top lies 0.73 eV below r²SCAN's, and its conduction-band bottom 0.41 eV above r²SCAN's, whose gap is 4.57 eV with the supercell's settings. Unless it is said below, a deep level stays put while those edges move, so its depth changes by that edge's shift.", "With r²SCAN, VASP also relaxed the states that are stable or nearly so in a larger supercell, of 192 atoms whose images lie 14.3 Å apart, and corrected them likewise. That changed their energies by −0.01 eV at +1, +0.02 eV at 0, −0.05 eV at 0 with the electron trapped and +0.05 eV at −1. The results include those changes, while the structures and the relaxation that follows a capture are the first cell's. Any other charge takes the change of the nearest one that was repeated without a trapped carrier. Counting from the valence-band top, the first cell alone gave (+1/−1) at 4.92 eV. Not all of that is settled. A still larger cell might move (0/−1) by up to as much again, either way.", "At the level (+1/0) the electron is localised on a single Zr (one with 7 O neighbours). Its energy is taken from the orbital that it fills, in the distorted cell with that orbital empty, since r²SCAN would spread it out, and moves with the conduction-band bottom from r²SCAN to HSE06.", "At a charge of +1, it has 6 O at 1.99 to 2.29 Å. At a charge of −1, it has 5 O at 2.03 to 2.26 Å, and one Zr atom has moved 0.8 Å away from it. At a charge of 0 the defect has the localised electron. 67% of its orbital is on one Zr, with 6% on one Hf nearby. The Zr's 7 bonds to O, of 2.08 to 2.43 Å, change by between −0.04 and +0.21 Å.", "These energies put the crystal 19 meV per atom above its competing phases of other formulas, which is within the functional's error, so it is taken as level with them, which narrows the chemical potentials' range or fixes them. From its element at 0 K, whatever else that would form, it costs 0.13 eV less.", "At a charge of 0 the defect can capture a hole from the valence-band top, which frees 4.89 eV. The atoms then move, by 3.1 amu^½ Å in mass-weighted distance, and give 1.02 eV to phonons, so the emission peaks at 3.87 eV. Of that relaxation, 0.30 eV is the correction for the cell's size, mostly for the ions' polarisation beyond it. The motion and its forces are only those within the cell. By the forces that set off that motion, the phonons' mean energy is 62 meV, and so the Huang–Rhys factor is 17. That makes the band 0.59 eV wide at half its height in the cold, and 0.65 eV at 300 K. The two states' parabolas cross 3.7 eV up, which is the classical barrier to capture without light. Any error in HSE06's gap passes into these energies. Stiff modes rule the phonons' mean energy, so the Huang–Rhys factor is a lower bound. The hole is taken from its band's edge, though by this method it first traps itself in this crystal, by 0.58 eV, which would lower the zero-phonon line by as much. In our tests of an earlier version of this method in GaN, emission peaks were 0.15 to 0.9 eV too low, or 4 to 26% of its gap.", "A charge more negative than 0 would be unusual for this defect, and isn't counted. By this method an electron also traps itself in the perfect crystal, by 0.38 eV, so no more than the rest of its depth binds it to the defect. Whether a charge more negative than 0 is stable isn't known, since that turns on an energy that this method can't give.", "These numbers aren't settled, and are only for information. With the Fermi level at the valence-band top, the formation energy came out at 9.21 eV at a charge of −1. Counted from the valence-band top, the runs put the level (0/−1) at 5.02 eV.", "O₂ is taken as no richer than at 1000 K and 1 bar, and all else is at 0 K. With the Fermi level less than 0.70 eV above the valence-band top its energy is below zero, so it would form until it had pushed the Fermi level back.", "HSE06 often makes so wide a gap too narrow, by a few tenths of an eV or, in the widest, by over 2 eV, so levels may lie further from one edge or both than is given, and one just inside the true gap may be missed. The edges' error also passes into the formation energies of charged states, and of those with a shallow or localised carrier.", "The chemical potentials rest on energies at 0 K in r²SCAN, by our DFT code, of the elements, the host and any competing phases, each relaxed within its symmetry and searched for lower magnetic states in small cells. Those phases were picked from lists of known and predicted crystals by earlier calculations and learned potentials' estimates, so one may have been missed. Unmeasured cells that seem to be only the host with a little of the guest weren't counted.", "The potentials depend on a compound of which our lists have no measured structure. If it isn't really so stable, the defect would usually cost less.", "Between the charges +1 and −1 this Na's Bader charge changes by only 0.01 e, so the carriers that make that difference probably lie mostly on the host's atoms."], "on HSE06": ["Our DFT code then relaxed the perfect cell and four of the defect's structures in HSE06, on the same lattice. The perfect cell's atoms moved by up to 0.02 Å, which gained 0.13 eV, and the defect's structures were given the same moves beforehand. The valence-band top and the gap of 5.74 eV are HSE06's by our DFT code for the crystal's own cell, whose atoms were relaxed likewise, but on a k-mesh and with its symmetry kept. That widened the gap by 0.03 eV.", "The study in r²SCAN has these doubts. A charge more negative than 0 would be unusual for this defect, and isn't counted. By this method an electron also traps itself in the perfect crystal, by 0.38 eV, so no more than the rest of its depth binds it to the defect. Whether a charge more negative than 0 is stable isn't known, since that turns on an energy that this method can't give. The hybrid started only from its structures, so a level beside a charge of −1 isn't settled here either.", "At each structure's end our DFT code searched for a lower electronic state, with the net spin free. The atoms were held in that search, so it can miss a state that is lower only once they have moved. For the states that count it found none more than 0.03 eV lower.", "With r²SCAN, VASP also relaxed the states that are stable or nearly so in a larger supercell, of 192 atoms whose images lie 14.3 Å apart, and corrected them likewise. That changed their energies by −0.01 eV at +1, −0.05 eV at 0 and +0.05 eV at −1. HSE06 wasn't run in that cell, and its energies at those charges are given the same changes. A still larger cell might move a level by up to as much again, either way. Any other charge takes the change of the nearest one that was repeated without a trapped carrier. Where its own electron is spread and not trapped, that state takes the change of the one without it.", "As the Fermi level rises through the gap, the defect's charge seems to go from +1 to 0, then −1. (+1/0) lies 5.04 eV above the valence-band top and 0.70 eV below the conduction-band bottom. (0/−1) isn't settled, and came out 5.05 eV above the valence-band top and 0.68 eV below the conduction-band bottom.", "Counting from the valence-band top, the study from r²SCAN's energies, in HSE06's gap of 5.71 eV on r²SCAN's structure, has (+1/0) at 4.89 eV; (0/−1) at 5.02 eV. That study's energy at a charge of 0 isn't plain r²SCAN's, whose self-interaction tends to spread a carrier. The trapped electron's energy is taken from its orbital, as calculated in the same structure without that carrier. Not all of that study's levels are settled.", "At a charge of +1, it has 6 O at 2.00 to 2.30 Å. At a charge of 0, with one unpaired electron and 69% of the atoms' spin on two Zr, it has 6 O at 2.02 to 2.45 Å. At a charge of −1, it has 5 O at 2.03 to 2.26 Å, and one Zr atom has moved 0.8 Å away from it.", "The defect's own relaxation in HSE06 gained 0.01 eV at +1, 0.02 eV at 0 and 0.03 eV at −1. With self-interaction taken out, the study in r²SCAN traps an electron 0.82 eV from the conduction-band bottom, at a charge of 0. Methods can differ by half an eV or more on such a carrier, even on one structure.", "At a charge of 0 the defect can capture a hole from the valence-band top, which frees 5.04 eV. The atoms then rearrange, by 18.4 amu^½ Å in mass-weighted distance, and give 1.40 eV to phonons, so the emission peaks at 3.64 eV. Of that relaxation, 0.23 eV is the correction for the cell's size, mostly for the ions' polarisation beyond it. The motion and its forces are only those within the cell. An atom moves by 1.5 Å or more, even to the nearest copy of the final structure. Any error in HSE06's gap passes into these energies. One pair of parabolas doesn't describe so long a move, so the phonons' energy, the Huang–Rhys factor and the barrier can't be trusted. This hybrid's light, as it's calculated here, wasn't checked against measurement.", "HSE06 often makes so wide a gap too narrow, by a few tenths of an eV or, in the widest, by over 2 eV, so levels may lie further from one edge or both than is given, and one just inside the true gap may be missed."], "on DD-RSH-CAM": ["Our DFT code then relaxed the perfect cell and four of the defect's structures in DD-RSH-CAM, on the same lattice. The perfect cell's atoms moved by up to 0.06 Å, which gained 0.25 eV, and the defect's structures were given the same moves beforehand. The valence-band top and the gap of 6.72 eV are DD-RSH-CAM's by our DFT code for the crystal's own cell, whose atoms were relaxed likewise, but on a k-mesh and with its symmetry kept. That widened the gap by 0.06 eV. DD-RSH-CAM's share of exact exchange falls from 100% at short range to 20% at long range, which is the inverse of the crystal's electronic permittivity, and is half way between at 0.3 Å. Where a band edge is made of d levels whose shell isn't full, DD-RSH-CAM's gap can be far too wide: by 1 to 3 eV in the monoxides from MnO to NiO (Liu et al., 2020, J. Phys.: Condens. Matter 32, 015502). In our tests it is 0.7 eV too wide in TiO₂, whose shell is empty, and in LiCoO₂, whose cobalt has no moment, it is 6.5 eV where HSE06 gives 4.2.", "The study in r²SCAN has these doubts. A charge more negative than 0 would be unusual for this defect, and isn't counted. By this method an electron also traps itself in the perfect crystal, by 0.38 eV, so no more than the rest of its depth binds it to the defect. Whether a charge more negative than 0 is stable isn't known, since that turns on an energy that this method can't give. The hybrid started only from its structures, so a level beside a charge of −1 isn't settled here either.", "At each structure's end our DFT code searched for a lower electronic state, with the net spin free. The atoms were held in that search, so it can miss a state that is lower only once they have moved. For the states that count it found none more than 0.03 eV lower.", "With r²SCAN, VASP also relaxed the states that are stable or nearly so in a larger supercell, of 192 atoms whose images lie 14.3 Å apart, and corrected them likewise. That changed their energies by −0.01 eV at +1, −0.05 eV at 0 and +0.05 eV at −1. DD-RSH-CAM wasn't run in that cell, and its energies at those charges are given the same changes. A still larger cell might move a level by up to as much again, either way. Any other charge takes the change of the nearest one that was repeated without a trapped carrier. Where its own electron is spread and not trapped, that state takes the change of the one without it.", "As the Fermi level rises through the gap, the defect's charge seems to go from +1 to −1. (+1/−1) isn't settled, and came out 5.74 eV above the valence-band top and 0.98 eV below the conduction-band bottom. It takes more than one electron at once, but there the charge 0 lies 0.00 eV higher, so near that a negative U isn't shown.", "Counting from the valence-band top, the study from r²SCAN's energies, in HSE06's gap of 5.7 eV, has (+1/0) at 4.89 eV; (0/−1) at 5.02 eV. That puts (+1/0) 0.82 eV and (0/−1) 0.69 eV below HSE06's conduction-band bottom. That study's energy at a charge of 0 isn't plain r²SCAN's, whose self-interaction tends to spread a carrier. The trapped electron's energy is taken from its orbital, as calculated in the same structure without that carrier. Not all of that study's levels are settled.", "At a charge of +1, it has 6 O at 1.99 to 2.27 Å. At a charge of −1, it has 5 O at 2.03 to 2.25 Å, and one Zr atom has moved 0.8 Å away from it.", "The defect's own relaxation in DD-RSH-CAM gained 0.03 eV at +1, 0.07 eV at 0 and 0.09 eV at −1. With self-interaction taken out, the study in r²SCAN traps an electron 0.82 eV from the conduction-band bottom, at a charge of 0. Methods can differ by half an eV or more on such a carrier, even on one structure.", "The following capture's numbers are only for information, and aren't settled, since one of its two states isn't counted as stable. At a charge of −1 the defect can capture a hole from the valence-band top, which frees 5.74 eV. The atoms then move, by 2.9 amu^½ Å in mass-weighted distance, and give 0.81 eV to phonons, so the emission peaks at 4.93 eV. Of that relaxation, 0.22 eV is the correction for the cell's size, mostly for the ions' polarisation beyond it. The motion and its forces are only those within the cell. By the forces that set off that motion, the phonons' mean energy is 62 meV, and so the Huang–Rhys factor is 13. That makes the band 0.53 eV wide at half its height in the cold, and 0.58 eV at 300 K. The two states' parabolas cross 7.5 eV up, which is the classical barrier to capture without light. Any error in DD-RSH-CAM's gap passes into these energies. This capture is at the level (0/−1), 5.74 eV above the valence-band top and 0.98 eV below the conduction-band bottom. That isn't among the levels above, since the state at a charge of 0 misses being stable by 0.00 eV where it comes nearest. In that state, with one unpaired electron and 69% of the atoms' spin on two Zr, it has 6 O at 2.01 to 2.45 Å."]}, "run_times": ["HSE06 single point, with a search for lower states, in our DFT code, 2 runs (96 to 97 atoms): 351 to 864 s each on 8 vCPUs (AMD EPYC, Intel Xeon).", "HSE06 relaxation, with a search for lower states, in our DFT code, 6 runs (96 to 97 atoms): 781 to 5,867 s each on 8 vCPUs (AMD EPYC, Intel Xeon).", "HSE06 band edges of the host in our DFT code (12 atoms): 17 s on 16 vCPUs (AMD EPYC).", "HSE06 relaxation of the host's own cell in our DFT code (12 atoms): 60 s on 8 vCPUs (Intel Xeon).", "HSE06 band edges of the host in our DFT code (12 atoms): 54 s on 8 vCPUs (Intel Xeon).", "DD-RSH-CAM single point, with a search for lower states, in our DFT code, 2 runs (96 to 97 atoms): 1,942 to 2,853 s each on 8 vCPUs (Intel Xeon).", "DD-RSH-CAM relaxation, with a search for lower states, in our DFT code, 5 runs (96 to 97 atoms): 2,347 to 7,275 s each on 8 vCPUs (AMD EPYC, Intel Xeon).", "DD-RSH-CAM band edges of the host in our DFT code (12 atoms): 31 s on 16 vCPUs (AMD EPYC).", "DD-RSH-CAM relaxation of the host's own cell in our DFT code (12 atoms): 119 s on 8 vCPUs (AMD EPYC).", "DD-RSH-CAM band edges of the host in our DFT code (12 atoms): 67 s on 8 vCPUs (AMD EPYC).", "HSE06 single point of a reference in our DFT code (1 atoms): 18 s on 8 vCPUs (AMD EPYC).", "r²SCAN single point, with a search for lower states, in our DFT code, 4 runs (96 to 97 atoms): 88 to 325 s each on 8 vCPUs (AMD EPYC, Intel Xeon).", "r²SCAN single point of a reference in our DFT code (1 atoms): 4 s on 8 vCPUs (AMD EPYC)."]}